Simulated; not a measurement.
{"formula": "BaCu6Ge2S8", "space_group": "Pbcm", "property": "self-trapping of a carrier as a small polaron", "of": {"carrier": "electron"}, "method": {"name": "r²SCAN supercell at one k-point, searched from several distortions in PBEsol, with the carrier's self-interaction avoided by taking its energy from an orbital of the distorted, neutral cell and its forces from a run with a twentieth of it, and corrected for the cell's size", "program": "VASP 6.6.1, with our DFT code for the permittivities, and pydefect 0.10.1 for the correction", "known_error": "In 34 cases in oxides and halides, of which only three were free holes, it agreed with measurement on whether a carrier traps itself."}, "notes": ["The remaining notes are on the crystal's structure and ground state.", "r²SCAN puts Cu's and Ag's filled d levels too high, so such a compound's gap is typically 0.6 to 1.1 eV too narrow, and can close."], "caution": "Some of these results are doubtful; see the notes after them.", "structure": {"cell": {"a": 6.109, "b": 11.979, "c": 17.485}, "sites": [["Ba", "4d", 0.0693, 0.2281, 0.25], ["Cu", "8e", 0.0517, 0.0042, 0.6285], ["Cu", "8e", 0.4424, 0.5926, 0.5469], ["Cu", "8e", 0.4924, 0.2059, 0.1247], ["Ge", "4c", 0.0082, 0.25, 0], ["Ge", "4d", 0.4566, 0.9573, 0.25], ["S", "4d", 0.1903, 0.4962, 0.25], ["S", "4d", 0.4219, 0.7716, 0.25], ["S", "8e", 0.2251, 0.63, 0.0556], ["S", "8e", 0.2285, 0.1656, 0.584], ["S", "8e", 0.3128, 0.0269, 0.1404]], "relaxed_in": "r²SCAN", "starting_structure": "a calculated one from the Materials Project"}, "values": {"trapping_energy_eV": null}, "ground_state": {"method": "r²SCAN", "program": "our DFT code", "energy_above_hull_meV_per_atom": 24, "magnetic_order": "none"}, "notes_on_the_results": {"notes": ["The supercell has 136 atoms, and its images lie 12.2 Å apart. In that cell, at one mean-value k-point, away from Γ, VASP relaxed five starting distortions with PBEsol, and then with r²SCAN the two lowest that stayed localised and the likeliest that didn't. In r²SCAN, at that k-point, the undistorted cell's lowest empty orbital is 50% on S, 25% on Cu and 24% on Ge, counting only what lies within spheres about the atoms, which would miss much of it if it is s-like. The electron's level is the energy of the lowest empty orbital of the distorted, neutral cell.", "The numbers below aren't settled, and the electron may not be trapped at all, since it is spread over many atoms, and bound only by the correction for the cell's size.", "A localised electron gains only 0.02 eV over a free one at the conduction-band bottom, which is too little to tell whether it traps itself. Its level lies 0.57 eV below that edge, and the distortion costs 0.55 eV of that.", "21% of its orbital is on one Ge, with 38% in all on three S nearby. The Ge's 4 bonds to S, of 2.21 to 2.27 Å, lengthen by between 0.08 and 0.18 Å.", "These energies already include pydefect's correction for the cell's small size, mostly for the ions' polarisation beyond it. It lowers the electron's energy by 0.04 eV and deepens its level by 0.08 eV, but those parts depend on the supercell, and only the totals belong to the crystal. The correction uses a high-frequency permittivity of 8.0 to 8.5 by axis, and a static permittivity of 11.2 to 12.6 by axis.", "Other starting structures left the electron on and around one Ge of another site (one with 4 S neighbours), 0.23 eV higher. Starting from a distortion around Cu didn't leave the electron there in PBEsol. A lower state may have been missed, since the starting structures covered two of the three sites of Cu.", "Hopping barrier: not settled, since at a hop's midpoint the carrier spreads too far for this cell to show whether it is still bound."]}, "run_times": {"this_property": ["Our DFT code, r²SCAN single point (68 atoms, 8 k-points): 21 s on 16 vCPUs (AMD EPYC).", "Our DFT code, r²SCAN DFPT Γ-point phonons, permittivity and Born charges with their ground state (68 atoms, 24 k-points, further k-points of its own for the field's response): 22 min on 16 vCPUs (AMD EPYC).", "pydefect, finite-size charge corrections, 6 runs: 3 to 8 s each on 4 vCPUs (Intel Xeon), summing to 25 s."]}}